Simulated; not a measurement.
{"what": "The least recoil energy that knocks N off a surface, as in sputtering and in the ion step of plasma atomic layer etching", "surface": "TiN(111), with a full layer of O in the places of the next N, and H on one O in three", "kick": "It's given to the N atom, along the outward normal.", "series": "Other records change the material, its ending, the modifier, its coverage, the kicked atoms or the angle.", "method": "Born–Oppenheimer molecular dynamics in plane-wave PAW DFT, with r²SCAN in VASP, a cutoff of 400 eV and no dipole correction. It has a shifted 2×2 mesh, Gaussian smearing of 0.2 eV, whose free energy it follows, and the PAW files H, N, O and Ti_pv.", "search": "The kicked atoms are given one common velocity, and the rest start still, at 0 K. Velocity Verlet moves them on VASP's forces, with no thermostat and a time step that keeps each move under about 0.1 Å. As bonds stretch, the electrons are solved again from spin-polarised starts, and a lower state is taken. A trial near the threshold then goes back to about where that state became the lower. The energy that it still gains is added to the outward motion of the kicked atoms and their ligands. A trial ends once the leading atom has turned back, or has come clear, with whatever it carries, by 2.5 Å more than the covalent radii's sum and at least 4 Å, or by 0.8 Å less once it's over the whole slab and pulled by under 0.2 eV/Å. One that does neither in 1.6 ps or 700 steps, or that nears the slab's next image, counts as not leaving. One that is clear counts as leaving if it has energy to spare. That is its kinetic energy along the normal, less the binding that remains and the numerical drift of the total energy, of which a hot molecule, or one with atoms that weren't kicked, is charged only its rise's share. The binding comes from the slab and the fragment calculated apart, each neutral and as it stands. Kicks are tried until one that takes it off and one that doesn't lie within 6%. That assumes that a stronger kick never does less, which can fail where the atom runs into others or can take them with it. Where that seemed likely, a weaker kick was tried too.", "limits": "This is one site and one direction, and counts only the first flight. What leaves is taken to be neutral, and the electrons stay in their lowest state that was found. Their total spin is free to change, which a real flight may be too quick for, and would then cost more. There are no vibrations, which would spread the threshold, and no spin–orbit coupling, which would lower it for a heavy open-shell atom. It isn't the ion energy at which sputtering begins, since an ion passes on only part of its energy, and that has to be turned outwards.", "check_against_measurements": "Three thresholds in r²SCAN were checked against electron-beam damage. A threshold's largest part is the energy to free an atom, which was checked by 24 elements' cohesive energies, without zero-point or spin–orbit terms. In r²SCAN those are a mean of 0.36 eV (6%) off, and the differences between elements 0.51 eV (25%), of which 94% have the right sign. The three thresholds meet the marks that were set beforehand, and those differences miss theirs, of 20%. Neither check has a surface of this sort, so it's unchecked.", "slab": "Ti₄₈H₄N₃₆O₂₄, over 93 Å². The slab was cut from the bulk crystal, with 7 atomic layers, of which 4 are Ti. The lowest 3 are held at the bulk's places. A held layer of O covers its back. The full, ordered layer is an idealised ending. Its lattice is r²SCAN+rVV10's, from our DFT code. Its free atoms were relaxed in r²SCAN in VASP, to a largest force of 0.04 eV/Å.", "threshold_in_r²SCAN": {"eV": 17.3, "between_eV": [16.82, 17.75], "found": "as the middle of those two kicks, to within 2.7%", "the_N_leaves_just_above_it_as": "NH"}, "the_kicked_atoms": {"about": "In r²SCAN, before the kick. Bonds are judged by distance, up to 1.25 times the covalent radii's sum, but none is counted between a compound's cations, and only one for an H on a non-metal. Bader's charges scatter by about 0.1 e between like atoms.", "kicked_mass_Da": 14.0, "depth_of_the_N_under_the_highest_atom_Å": 3.29, "bonds_to_the_rest_Å": {"N–Ti": [2.04, 2.1, 2.12, 2.13, 2.13, 2.13]}, "in_the_way": "Going straight, a kicked N would pass 1.66 Å from Ti 73. They're 2.04 Å apart at rest, and their covalent radii sum to 2.31. So it probably has to squeeze past, and the threshold may not be a measure of its bonds alone.", "Bader_charges_e": {"the_kicked_N": -1.78, "mean_of_the_atoms_that_hold_it": {"Ti": 1.84}}}, "frozen_removal_energy": {"about": "The energy to take the kicked atoms far away with every atom frozen, theirs and the slab's, as single points on the r²SCAN structure. The slab and the free atoms are each neutral, and each the lowest that a few starting spins led to. The other methods start from r²SCAN's electronic states, and only rVV10 has long-range dispersion. Nothing relaxes, so it's more than a desorption energy.", "eV": {"r²SCAN": 8.34, "r²SCAN+rVV10": 8.52, "PBEsol": 8.9, "RPBE": 7.64}, "the_methods": "agree that it costs energy", "spread_eV": 1.26, "spread_%_of_r²SCAN's": 15.1, "moments_in_r²SCAN_μB": {"free N": 3, "the slab that is left": 0.6}, "note": "The slab that is left has 0.1 μB in PBEsol and 0.2 μB in RPBE."}, "trials_in_r²SCAN": [{"kick_eV": 11.98, "outcome": "the N turned back", "after_fs": 54, "steps_calculated": 43, "highest_rise_Å": 2.23, "drift_of_the_total_energy_%_of_the_kick": 0.0}, {"kick_eV": 14.98, "outcome": "the N turned back", "after_fs": 48, "steps_calculated": 42, "highest_rise_Å": 2.82, "drift_of_the_total_energy_%_of_the_kick": 0.1}, {"kick_eV": 16.82, "outcome": "the N turned back", "after_fs": 57, "steps_calculated": 66, "highest_rise_Å": 3.33, "gained_by_changes_of_spin_state_eV": 0.03, "drift_of_the_total_energy_%_of_the_kick": 0.1}, {"kick_eV": 17.75, "outcome": "NH leaves", "after_fs": 148, "steps_calculated": 171, "highest_rise_Å": 5.36, "kinetic_energy_along_the_normal_eV": 0.42, "binding_that_remains_eV": -0.01, "spare_eV": 0.44, "gained_by_changes_of_spin_state_eV": 0.01, "drift_of_the_total_energy_%_of_the_kick": -0.3}, {"kick_eV": 18.73, "outcome": "N leaves", "after_fs": 71, "steps_calculated": 74, "highest_rise_Å": 5.42, "kinetic_energy_along_the_normal_eV": 1.88, "binding_that_remains_eV": 0.06, "spare_eV": 1.88, "drift_of_the_total_energy_%_of_the_kick": -0.3}], "the_slowest_flight_that_left": {"about": "In r²SCAN, after the kick of 17.75 eV. The rise, the kinetic energy and the pull are along the normal, for the centre of mass of the kicked atoms with any ligands that hung on them, less any that have broken away. Their moment is that within the PAW spheres, which hold only part of it.", "columns": ["fs", "rise_Å", "kinetic_energy_eV", "the_cell's_potential_energy_eV", "pull_back_eV_per_Å", "moment_μB"], "rows": [[3.51, 0.54, 15.57, 2.18, 7.35, 0.0], [7.44, 1.07, 11.19, 6.35, 8.13, 0.0], [11.3, 1.51, 8.11, 8.63, 5.61, 0.0], [16.73, 2.04, 6.14, 8.49, 2.36, 0.0], [22.92, 2.57, 4.47, 9.01, 4.27, 0.0], [29.26, 3.01, 2.63, 11.61, 3.85, 0.87], [39.76, 3.52, 1.1, 13.32, 2.09, 1.42], [56.26, 4.02, 0.41, 14.89, 0.7, 1.7], [84.76, 4.51, 0.07, 15.04, 0.96, 1.5], [134.79, 5.0, 0.61, 11.66, -4.37, 1.38]], "as_NH_comes_clear": {"angle_from_the_normal_deg": 19, "kinetic_energy_of_its_sideways_motion_eV": 0.05, "kinetic_energy_of_its_rotation_and_vibration_eV": 0.57, "kinetic_energy_of_the_slab_eV": 4.73, "largest_move_of_an_atom_of_the_slab_Å": 0.52}}, "least_energy_of_a_particle_that_could_give_the_kick": {"about": "By the kinematics of one elastic head-on collision, from the r²SCAN threshold. They hold only for one direct hit from behind the atom, as by an electron that has crossed a thin foil, and aren't thresholds for a plasma's ions.", "an_ion_eV": {"He": 25.0, "Ne": 17.9, "Ar": 22.5, "Kr": 35.2, "Xe": 49.6}, "an_electron_keV": 100.0}, "tests_of_the_method": {"The frozen removal energy in r²SCAN on a shifted 3×3 mesh": {"eV": 8.35, "difference_eV": 0.01, "difference_%": 0.1}}, "structure": {"about": "In Å, with atoms counted from 0.", "cell": [[10.347, 0.0, 0.0], [-5.174, 8.961, 0.0], [0.0, 0.0, 24.3]], "symbols": ["Ti", "Ti", "Ti", "Ti", "Ti", "Ti", "Ti", "Ti", "Ti", "Ti", "Ti", "Ti", "N", "N", "N", "N", "N", "N", "N", "N", "N", "N", "N", "N", "Ti", "Ti", "Ti", "Ti", "Ti", "Ti", "Ti", "Ti", "Ti", "Ti", "Ti", "Ti", "N", "N", "N", "N", "N", "N", "N", "N", "N", "N", "N", "N", "Ti", "Ti", "Ti", "Ti", "Ti", "Ti", "Ti", "Ti", "Ti", "Ti", "Ti", "Ti", "N", "N", "N", "N", "N", "N", "N", "N", "N", "N", "N", "N", "Ti", "Ti", "Ti", "Ti", "Ti", "Ti", "Ti", "Ti", "Ti", "Ti", "Ti", "Ti", "O", "H", "O", "O", "H", "O", "O", "O", "O", "H", "O", "O", "H", "O", "O", "O", "O", "O", "O", "O", "O", "O", "O", "O", "O", "O", "O", "O"], "positions": [[-1.725, 2.987, 2.95], [-1.725, 5.974, 2.95], [-4.312, 7.468, 2.95], [0.862, 1.494, 2.95], [0.862, 4.481, 2.95], [3.449, 0.0, 2.95], [3.449, 2.987, 2.95], [3.449, 5.974, 2.95], [0.862, 7.468, 2.95], [6.036, 1.494, 2.95], [6.036, 4.481, 2.95], [8.623, 0.0, 2.95], [0.0, 2.987, 4.17], [0.0, 5.974, 4.17], [-2.587, 7.468, 4.17], [2.587, 1.494, 4.17], [2.587, 4.481, 4.17], [5.174, 0.0, 4.17], [5.174, 2.987, 4.17], [5.174, 5.974, 4.17], [2.587, 7.468, 4.17], [7.761, 1.494, 4.17], [-2.587, 4.481, 4.17], [0.0, 0.0, 4.17], [-0.862, 1.494, 5.389], [-0.862, 4.481, 5.389], [-3.449, 5.974, 5.389], [1.725, 0.0, 5.389], [1.725, 2.987, 5.389], [-0.862, 7.468, 5.389], [4.312, 1.494, 5.389], [4.312, 4.481, 5.389], [1.725, 5.974, 5.389], [6.898, 0.0, 5.389], [6.898, 2.987, 5.389], [4.312, 7.468, 5.389], [0.86, 1.497, 6.624], [0.86, 4.478, 6.621], [-1.727, 5.978, 6.624], [-1.727, 8.958, 6.621], [3.453, 2.988, 6.624], [0.866, 7.468, 6.624], [6.034, 1.497, 6.624], [6.034, 4.478, 6.621], [3.447, 5.978, 6.624], [3.447, 8.958, 6.621], [-1.721, 2.988, 6.624], [-4.308, 7.468, 6.624], [5.172, 8.961, 7.854], [0.0, 2.989, 7.864], [7.759, 4.48, 7.854], [-2.586, 7.47, 7.864], [2.586, 1.492, 7.854], [-0.001, 5.973, 7.854], [-0.002, 8.961, 7.854], [5.174, 2.99, 7.864], [2.585, 4.48, 7.854], [2.587, 7.47, 7.864], [7.76, 1.492, 7.854], [5.173, 5.973, 7.854], [-3.443, 8.949, 9.09], [1.71, 2.987, 9.091], [-0.856, 4.469, 9.091], [-0.877, 7.468, 9.09], [4.316, 1.502, 9.089], [1.729, 5.983, 9.09], [1.731, 8.949, 9.091], [6.883, 2.987, 9.091], [4.318, 4.469, 9.091], [4.296, 7.468, 9.091], [-0.858, 1.502, 9.09], [-3.445, 5.983, 9.089], [5.96, 7.467, 10.278], [0.899, 1.429, 10.278], [8.547, 2.987, 10.278], [-1.688, 5.909, 10.278], [3.486, 0.066, 10.288], [0.9, 4.547, 10.288], [0.786, 7.467, 10.278], [6.072, 1.428, 10.278], [3.373, 2.986, 10.278], [3.486, 5.909, 10.278], [8.661, 0.066, 10.288], [6.074, 4.547, 10.288], [-2.59, 7.464, 11.419], [-2.592, 7.462, 12.385], [2.584, 1.489, 11.303], [-0.003, 2.984, 11.419], [-0.005, 2.981, 12.385], [-0.003, 5.97, 11.302], [-0.003, 8.957, 11.302], [2.583, 4.476, 11.302], [2.584, 7.464, 11.418], [2.581, 7.462, 12.385], [7.757, 1.489, 11.302], [5.171, 2.984, 11.418], [5.169, 2.98, 12.385], [5.171, 5.97, 11.303], [5.17, 8.957, 11.302], [7.757, 4.477, 11.302], [6.898, 2.987, 2.0], [6.898, 0.0, 2.0], [4.312, 7.468, 2.0], [4.312, 4.481, 2.0], [4.312, 1.494, 2.0], [1.725, 5.974, 2.0], [1.725, 2.987, 2.0], [1.725, 0.0, 2.0], [-0.862, 7.468, 2.0], [-0.862, 4.481, 2.0], [-0.862, 1.494, 2.0], [-3.449, 5.974, 2.0]], "held_atoms": [0, 1, 2, 3, 4, 5, 6, 7, 8, 9, 10, 11, 12, 13, 14, 15, 16, 17, 18, 19, 20, 21, 22, 23, 24, 25, 26, 27, 28, 29, 30, 31, 32, 33, 34, 35, 100, 101, 102, 103, 104, 105, 106, 107, 108, 109, 110, 111], "kicked_atoms": [60], "direction_of_the_kick": [0, 0, 1], "moves_of_over_0.2_Å_by_the_end_of_the_trial_at_17.75_eV": {"N 60": [-0.14, -0.23, 5.36], "N 71": [-0.02, 0.03, 0.21], "Ti 72": [-0.11, -0.12, 0.42], "Ti 75": [0.08, -0.08, 0.2], "Ti 76": [0.21, 0.04, 0.24], "O 84": [-0.06, 0.16, 0.12], "H 85": [-1.49, 2.52, 2.58], "O 86": [-0.06, -0.1, -0.28], "H 88": [-0.13, 0.23, 0.06], "O 89": [0.09, 0.09, 0.22], "O 90": [0.2, 0.03, 0.16], "H 93": [-0.42, -0.18, -0.02], "H 96": [0.38, 0.34, -0.05], "O 97": [-0.12, -0.16, 0.22], "O 98": [0.13, 0.01, -0.22], "O 99": [-0.09, -0.01, 0.2]}}, "run_times": ["r²SCAN relaxation in VASP (112 atoms): 3,045 s on 32 vCPUs (AMD EPYC).", "single point in VASP (r²SCAN), 6 runs (110 to 112 atoms): 672 to 3,242 s each on 32 vCPUs (AMD EPYC, Intel Xeon).", "single points of a free atom or molecule in VASP, in several spin states (r²SCAN), 2 runs (1 to 2 atoms): 18 to 60 s each on 16 vCPUs (AMD EPYC).", "a leg of a r²SCAN trajectory in VASP, 23 runs (112 atoms): 2,042 to 10,103 s each on 32 vCPUs (AMD EPYC, Intel Xeon).", "single points in VASP (r²SCAN, r²SCAN+rVV10, PBEsol, RPBE), 2 runs (111 to 112 atoms): 795 to 1,601 s each on 32 vCPUs (AMD EPYC, Intel Xeon).", "single points of a free atom or molecule in VASP, in several spin states (r²SCAN, r²SCAN+rVV10, PBEsol, RPBE) (1 atoms): 28 s on 16 vCPUs (AMD EPYC).", "r²SCAN single point in VASP, with Bader's charges by critic2 (112 atoms): 766 s on 32 vCPUs (AMD EPYC)."]}